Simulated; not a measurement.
{"material": "amorphous Ba₀.₈Nb₀.₂O₁.₃ on Si", "family": "amorphous insulators on silicon, germanium and other cubic channels", "design": {"channel": "Si", "host": "Ba", "guest": "Nb", "share": 0.2, "nitrogen": 0}, "what": "one periodic stack of amorphous Ba₀.₈Nb₀.₂O₁.₃ and Si(001), with two interfaces", "formula": "Ba32Nb8O68Si88", "method": "A stack is periodic, with two abrupt interfaces on Si(001), and has no native oxide, interlayer, hydrogen or fixed charge. The insulator has just enough extra anions to take the electrons of the faces' cut bonds. The insulator was melted and quenched between the faces by the learned potential PET-MAD, with every mass set to 25 u, under restraints that keep the channel whole, its back bonds free of anions, the anions apart and the film unpolarised. Then r²SCAN relaxed it for up to about eight steps at one k-point, with the channel's inner planes held, and lined up the two sides by the potentials at their atoms. The insulator's edges are medians over 6 cells of the glass alone, which PET-MAD quenched and r²SCAN relaxed. They are from PBE0 with 1/ε∞ of exact exchange, in one snapshot of PET-MAD's zero-point and 300 K vibrations. The channel's edges are HSE06's at r²SCAN's lattice, with the valence edge raised as spin–orbit coupling raises r²SCAN's. The code is our DFT code, but for the channel's lattice and spin–orbit shift and the glass's ε∞, which are VASP's.", "check_against_measurements": {"summary": "This method failed its check, against internal photoemission from one group on 12 channels and photoemission from seven groups on silicon. Between channels, a change in the insulator's conduction edge over the channel's valence edge was 0.68 eV off (root mean square), where 0.5 was allowed and predicting no change gives 0.70. A change of insulator was 0.69 eV off for electrons, against 0.64, and 0.87 for holes, against 0.92. Without silica, both were about twice as far off as predicting no change. Against internal photoemission, the conduction edges of insulators other than silica lay 0.5 eV too low on silicon, on average, and 0.5 eV too high on germanium. Barriers for holes were 0.7 eV too high on average, and Al₂O₃'s and HfO₂'s on silicon 0.9 to 2.3 eV too high. Nine of the alloy channels weren't compared, SiGe among them. The channel's gap, which the barrier for electrons subtracts, is unchecked, as are the density, the permittivity and the bonds.", "properties": {}}, "caveats": ["The potential feels no long-range field, and it sets where the ions near the interface end up, and so the interface's dipole. Melting eight pairs again in r²SCAN moved their mean barriers by up to 0.7 eV, and the standard errors leave that out.", "A stack has a gap if r²SCAN gives it over 0.3 eV at its one k-point. The others are averaged in, and the mean is unsound if they are the majority.", "By our own rule, a cell is partly crystallised if its cations' strongest Bragg peak is over half a perfect crystal's. Glassy ones have 0.15 to 0.4 of it, and some lie between.", "The hybrid's gaps of these glasses can miss those of real films by about 2 eV either way. Silica's is 9.9 eV against a measured 8.9 (Afanas'ev and Stesmans, 2000)."], "this_stack": {"electron_barrier_ev": 0.734, "hole_barrier_ev": 2.762, "r2scan_gap_at_one_k_point_ev": 1.241}, "mean_of_all_stacks": {"electron_barrier_ev": 1.094, "hole_barrier_ev": 2.401, "percent_with_a_gap": 80.0}, "partly_crystallised": false, "strongest_bragg_peak_of_the_cations": 0.208, "mean_atom_of_the_channel_faces": {"bonds_to_insulator_anions": 2.062, "bonds_to_insulator_cations": 0.0, "bonds_along_the_face": 0.0, "share_with_under_four_bonds": 0.0}, "largest_force_left_ev_angstrom": 0.22, "quench_ps": 13.8, "structure_from_learned_potential": {"lattice_angstrom": [[10.88, 0.0, 0.0], [0.0, 10.88, 0.0], [0.0, 0.0, 35.49]], "sites_fractional": [["Si", 0.9754, 0.9856, 0.383], ["Si", 0.2674, 0.2753, 0.3837], ["Si", 0.0238, 0.5189, 0.3847], ["Si", 0.2317, 0.7325, 0.3805], ["Si", 0.5253, 0.0176, 0.3843], ["Si", 0.7355, 0.228, 0.3824], ["Si", 0.4819, 0.4818, 0.3807], ["Si", 0.7662, 0.7738, 0.3842], ["Si", 0.1239, 0.376, 0.3452], ["Si", 0.3743, 0.124, 0.3475], ["Si", 0.1219, 0.8781, 0.3453], ["Si", 0.3758, 0.6259, 0.3437], ["Si", 0.6273, 0.373, 0.345], ["Si", 0.8735, 0.1238, 0.3431], ["Si", 0.6259, 0.8762, 0.3444], ["Si", 0.8739, 0.6243, 0.3475], ["Si", 0.0003, 0.2505, 0.3068], ["Si", 0.2504, 0.0012, 0.3076], ["Si", 0.9981, 0.7492, 0.3072], ["Si", 0.2493, 0.4998, 0.306], ["Si", 0.4989, 0.2483, 0.3071], ["Si", 0.7493, 0.9994, 0.3053], ["Si", 0.501, 0.7512, 0.3065], ["Si", 0.7511, 0.5009, 0.3075], ["Si", 0.125, 0.125, 0.2682], ["Si", 0.375, 0.375, 0.2682], ["Si", 0.125, 0.625, 0.2682], ["Si", 0.375, 0.875, 0.2682], ["Si", 0.625, 0.125, 0.2682], ["Si", 0.875, 0.375, 0.2682], ["Si", 0.625, 0.625, 0.2682], ["Si", 0.875, 0.875, 0.2682], ["Si", 0.0, 0.0, 0.2299], ["Si", 0.25, 0.25, 0.2299], ["Si", 0.0, 0.5, 0.2299], ["Si", 0.25, 0.75, 0.2299], ["Si", 0.5, 0.0, 0.2299], ["Si", 0.75, 0.25, 0.2299], ["Si", 0.5, 0.5, 0.2299], ["Si", 0.75, 0.75, 0.2299], ["Si", 0.125, 0.375, 0.1916], ["Si", 0.375, 0.125, 0.1916], ["Si", 0.125, 0.875, 0.1916], ["Si", 0.375, 0.625, 0.1916], ["Si", 0.625, 0.375, 0.1916], ["Si", 0.875, 0.125, 0.1916], ["Si", 0.625, 0.875, 0.1916], ["Si", 0.875, 0.625, 0.1916], ["Si", 0.0, 0.25, 0.1533], ["Si", 0.25, 0.0, 0.1533], ["Si", 0.0, 0.75, 0.1533], ["Si", 0.25, 0.5, 0.1533], ["Si", 0.5, 0.25, 0.1533], ["Si", 0.75, 0.0, 0.1533], ["Si", 0.5, 0.75, 0.1533], ["Si", 0.75, 0.5, 0.1533], ["Si", 0.125, 0.125, 0.115], ["Si", 0.375, 0.375, 0.115], ["Si", 0.125, 0.625, 0.115], ["Si", 0.375, 0.875, 0.115], ["Si", 0.625, 0.125, 0.115], ["Si", 0.875, 0.375, 0.115], ["Si", 0.625, 0.625, 0.115], ["Si", 0.875, 0.875, 0.115], ["Si", 0.0002, 0.0019, 0.0756], ["Si", 0.248, 0.2506, 0.0759], ["Si", 0.9977, 0.5016, 0.0757], ["Si", 0.249, 0.7515, 0.076], ["Si", 0.4998, 0.0033, 0.0763], ["Si", 0.7489, 0.2491, 0.076], ["Si", 0.4977, 0.5035, 0.0754], ["Si", 0.7475, 0.75, 0.076], ["Si", 0.1264, 0.3785, 0.037], ["Si", 0.3735, 0.1264, 0.0375], ["Si", 0.1241, 0.8758, 0.037], ["Si", 0.3714, 0.6283, 0.0358], ["Si", 0.6224, 0.3744, 0.0378], ["Si", 0.8721, 0.1239, 0.0364], ["Si", 0.6255, 0.8793, 0.0381], ["Si", 0.8741, 0.63, 0.0367], ["Si", 0.984, 0.2698, 0.9997], ["Si", 0.2666, 0.9849, 0.9991], ["Si", 0.003, 0.7498, 0.9968], ["Si", 0.2231, 0.5238, 0.9966], ["Si", 0.4698, 0.276, 0.0001], ["Si", 0.7738, 0.9683, 0.9981], ["Si", 0.4816, 0.7793, 0.0004], ["Si", 0.7675, 0.4829, 0.0005], ["O", 0.3738, 0.705, 0.7842], ["O", 0.2592, 0.0489, 0.6716], ["Ba", 0.7439, 0.9927, 0.4593], ["O", 0.1096, 0.0453, 0.8067], ["Ba", 0.1244, 0.6672, 0.4709], ["O", 0.2161, 0.7557, 0.7114], ["Nb", 0.1104, 0.5069, 0.6254], ["O", 0.2239, 0.2413, 0.4258], ["O", 0.3714, 0.8787, 0.9885], ["O", 0.113, 0.8678, 0.8694], ["O", 0.9785, 0.1599, 0.7075], ["Ba", 0.5278, 0.0435, 0.5518], ["O", 0.7918, 0.0868, 0.7717], ["O", 0.8409, 0.3506, 0.8779], ["Ba", 0.2535, 0.2633, 0.9338], ["Nb", 0.6696, 0.3627, 0.5289], ["O", 0.5919, 0.9425, 0.8356], ["Nb", 0.01, 0.941, 0.8345], ["O", 0.3768, 0.3777, 0.3915], ["Ba", 0.4468, 0.5168, 0.6448], ["O", 0.3373, 0.8831, 0.518], ["O", 0.9073, 0.0491, 0.8619], ["Ba", 0.4698, 0.0825, 0.6986], ["O", 0.5602, 0.0134, 0.6256], ["O", 0.0156, 0.0437, 0.4226], ["O", 0.3026, 0.0808, 0.5653], ["Ba", 0.6907, 0.8598, 0.7656], ["O", 0.6658, 0.3474, 0.5807], ["O", 0.0822, 0.8425, 0.5152], ["Ba", 0.3586, 0.5161, 0.8417], ["O", 0.2328, 0.3975, 0.651], ["Ba", 0.6938, 0.1327, 0.8353], ["Ba", 0.8972, 0.8393, 0.5635], ["Ba", 0.1583, 0.985, 0.7315], ["O", 0.6304, 0.1235, 0.3934], ["O", 0.8871, 0.8717, 0.9938], ["Ba", 0.7363, 0.2424, 0.9416], ["O", 0.7466, 0.8087, 0.6216], ["Ba", 0.6238, 0.7971, 0.8945], ["O", 0.7119, 0.9212, 0.5202], ["Ba", 0.2508, 0.008, 0.4429], ["O", 0.4677, 0.7548, 0.6234], ["Ba", 0.6332, 0.4889, 0.7355], ["O", 0.8213, 0.3647, 0.5046], ["O", 0.1089, 0.6268, 0.9976], ["Ba", 0.4007, 0.3787, 0.4707], ["O", 0.0018, 0.4748, 0.6705], ["O", 0.034, 0.6693, 0.6228], ["O", 0.775, 0.6181, 0.8699], ["Ba", 0.2222, 0.8231, 0.6349], ["Ba", 0.2573, 0.7674, 0.9283], ["Ba", 0.8071, 0.3478, 0.6402], ["O", 0.5748, 0.2376, 0.5077], ["O", 0.3647, 0.3791, 0.9921], ["Ba", 0.4848, 0.7376, 0.455], ["O", 0.8784, 0.3786, 0.9903], ["O", 0.7432, 0.0128, 0.9552], ["O", 0.728, 0.5088, 0.957], ["Ba", 0.9296, 0.5943, 0.7901], ["O", 0.5296, 0.7354, 0.9598], ["O", 0.0127, 0.7536, 0.9492], ["Ba", 0.7541, 0.4998, 0.4447], ["O", 0.712, 0.738, 0.425], ["O", 0.3167, 0.5775, 0.4894], ["O", 0.6052, 0.8704, 0.6936], ["Nb", 0.8562, 0.2098, 0.7401], ["O", 0.5144, 0.2397, 0.9577], ["Ba", 0.0383, 0.2665, 0.8363], ["O", 0.6795, 0.5138, 0.6668], ["O", 0.8713, 0.8798, 0.3939], ["O", 0.0961, 0.9608, 0.5833], ["Nb", 0.7221, 0.4604, 0.8589], ["Ba", 0.9733, 0.5304, 0.9317], ["Nb", 0.5967, 0.8565, 0.641], ["O", 0.7209, 0.4424, 0.8076], ["O", 0.036, 0.3937, 0.5953], ["Ba", 0.4902, 0.5137, 0.9422], ["O", 0.2591, 0.5874, 0.6024], ["Ba", 0.857, 0.67, 0.6736], ["O", 0.0173, 0.2296, 0.9566], ["Nb", 0.1913, 0.9733, 0.5368], ["O", 0.5278, 0.5257, 0.4217], ["O", 0.2166, 0.0242, 0.9577], ["Nb", 0.2873, 0.6414, 0.7436], ["Ba", 0.1792, 0.1755, 0.6161], ["O", 0.4163, 0.6841, 0.8832], ["O", 0.233, 0.5146, 0.9496], ["O", 0.784, 0.6614, 0.7448], ["Ba", 0.9897, 0.9873, 0.9349], ["O", 0.3905, 0.5335, 0.7177], ["O", 0.7271, 0.2721, 0.712], ["Ba", 0.1366, 0.359, 0.7139], ["O", 0.1638, 0.544, 0.7646], ["O", 0.928, 0.8319, 0.8033], ["Ba", 0.0029, 0.253, 0.4612], ["O", 0.7945, 0.2716, 0.4215], ["O", 0.5881, 0.5024, 0.5104], ["Ba", 0.3941, 0.6627, 0.5499], ["O", 0.2764, 0.7801, 0.4213], ["O", 0.1274, 0.6278, 0.3914], ["O", 0.2084, 0.3552, 0.8676], ["O", 0.3734, 0.0171, 0.757], ["O", 0.9395, 0.3313, 0.7673], ["O", 0.1445, 0.0951, 0.5025], ["Ba", 0.3635, 0.9252, 0.8186], ["O", 0.5685, 0.4114, 0.8766], ["O", 0.4913, 0.963, 0.4252], ["O", 0.9885, 0.4795, 0.4272]]}, "structure_after_r2scan": {"lattice_angstrom": [[10.88, 0.0, 0.0], [0.0, 10.88, 0.0], [0.0, 0.0, 35.49]], "sites_fractional": [["Si", 0.9761, 0.9838, 0.3834], ["Si", 0.2668, 0.2746, 0.3839], ["Si", 0.023, 0.517, 0.3847], ["Si", 0.2298, 0.7306, 0.3811], ["Si", 0.5249, 0.0174, 0.3846], ["Si", 0.735, 0.2274, 0.3834], ["Si", 0.4818, 0.4795, 0.3812], ["Si", 0.7672, 0.7715, 0.3843], ["Si", 0.1238, 0.375, 0.3453], ["Si", 0.3739, 0.1233, 0.3479], ["Si", 0.123, 0.8775, 0.3456], ["Si", 0.3761, 0.6255, 0.3446], ["Si", 0.6275, 0.3724, 0.3455], ["Si", 0.8734, 0.1233, 0.3441], ["Si", 0.6263, 0.8759, 0.3451], ["Si", 0.8733, 0.6222, 0.3477], ["Si", 0.9997, 0.2496, 0.3068], ["Si", 0.2505, 0.0008, 0.3075], ["Si", 0.9978, 0.7488, 0.3074], ["Si", 0.2495, 0.4997, 0.3063], ["Si", 0.4989, 0.2479, 0.3073], ["Si", 0.7494, 0.9993, 0.3056], ["Si", 0.5009, 0.751, 0.3068], ["Si", 0.7503, 0.4999, 0.3074], ["Si", 0.125, 0.125, 0.2682], ["Si", 0.375, 0.375, 0.2682], ["Si", 0.125, 0.625, 0.2682], ["Si", 0.375, 0.875, 0.2682], ["Si", 0.625, 0.125, 0.2682], ["Si", 0.875, 0.375, 0.2682], ["Si", 0.625, 0.625, 0.2682], ["Si", 0.875, 0.875, 0.2682], ["Si", 0.0, 0.0, 0.2299], ["Si", 0.25, 0.25, 0.2299], ["Si", 0.0, 0.5, 0.2299], ["Si", 0.25, 0.75, 0.2299], ["Si", 0.5, 0.0, 0.2299], ["Si", 0.75, 0.25, 0.2299], ["Si", 0.5, 0.5, 0.2299], ["Si", 0.75, 0.75, 0.2299], ["Si", 0.125, 0.375, 0.1916], ["Si", 0.375, 0.125, 0.1916], ["Si", 0.125, 0.875, 0.1916], ["Si", 0.375, 0.625, 0.1916], ["Si", 0.625, 0.375, 0.1916], ["Si", 0.875, 0.125, 0.1916], ["Si", 0.625, 0.875, 0.1916], ["Si", 0.875, 0.625, 0.1916], ["Si", 0.0, 0.25, 0.1533], ["Si", 0.25, 0.0, 0.1533], ["Si", 0.0, 0.75, 0.1533], ["Si", 0.25, 0.5, 0.1533], ["Si", 0.5, 0.25, 0.1533], ["Si", 0.75, 0.0, 0.1533], ["Si", 0.5, 0.75, 0.1533], ["Si", 0.75, 0.5, 0.1533], ["Si", 0.125, 0.125, 0.115], ["Si", 0.375, 0.375, 0.115], ["Si", 0.125, 0.625, 0.115], ["Si", 0.375, 0.875, 0.115], ["Si", 0.625, 0.125, 0.115], ["Si", 0.875, 0.375, 0.115], ["Si", 0.625, 0.625, 0.115], ["Si", 0.875, 0.875, 0.115], ["Si", 0.0012, 0.0003, 0.0759], ["Si", 0.2495, 0.2497, 0.0768], ["Si", 0.9987, 0.5003, 0.0763], ["Si", 0.2501, 0.7509, 0.0765], ["Si", 0.5023, 0.0003, 0.0768], ["Si", 0.7498, 0.2489, 0.0761], ["Si", 0.4998, 0.5016, 0.0755], ["Si", 0.7492, 0.749, 0.0765], ["Si", 0.1288, 0.377, 0.0383], ["Si", 0.3746, 0.1239, 0.0395], ["Si", 0.1245, 0.8737, 0.0376], ["Si", 0.374, 0.6275, 0.0371], ["Si", 0.6264, 0.3754, 0.0373], ["Si", 0.8736, 0.1231, 0.0371], ["Si", 0.6284, 0.8771, 0.0383], ["Si", 0.8774, 0.6305, 0.0377], ["Si", 0.9855, 0.2697, 0.0015], ["Si", 0.268, 0.9842, 0.0011], ["Si", 0.0062, 0.7457, 0.997], ["Si", 0.2267, 0.5229, 0.9991], ["Si", 0.4709, 0.2705, 0.0023], ["Si", 0.7789, 0.9651, 0.9993], ["Si", 0.4833, 0.7776, 0.0013], ["Si", 0.7742, 0.487, 0.0005], ["O", 0.4292, 0.6807, 0.783], ["O", 0.2974, 0.036, 0.6752], ["Ba", 0.7494, 0.988, 0.456], ["O", 0.1592, 0.053, 0.8103], ["Ba", 0.1195, 0.6617, 0.4708], ["O", 0.2617, 0.7369, 0.714], ["Nb", 0.1362, 0.4954, 0.6309], ["O", 0.2219, 0.2404, 0.4262], ["O", 0.3748, 0.88, 0.9908], ["O", 0.1587, 0.8708, 0.8718], ["O", 0.0202, 0.1347, 0.7105], ["Ba", 0.5411, 0.0365, 0.5506], ["O", 0.8154, 0.0536, 0.767], ["O", 0.8049, 0.2932, 0.8777], ["Ba", 0.2504, 0.2619, 0.9383], ["Nb", 0.6618, 0.379, 0.5328], ["O", 0.6175, 0.9029, 0.8402], ["Nb", 0.0624, 0.937, 0.8344], ["O", 0.3763, 0.3763, 0.3927], ["Ba", 0.4826, 0.4957, 0.6413], ["O", 0.3581, 0.8827, 0.5207], ["O", 0.9406, 0.0311, 0.8593], ["Ba", 0.5142, 0.0696, 0.6969], ["O", 0.5943, 0.9959, 0.6234], ["O", 0.0124, 0.0413, 0.4239], ["O", 0.3193, 0.0755, 0.5688], ["Ba", 0.659, 0.8326, 0.7631], ["O", 0.6585, 0.3764, 0.5853], ["O", 0.1059, 0.832, 0.5195], ["Ba", 0.3492, 0.5188, 0.8444], ["O", 0.2571, 0.3842, 0.6549], ["Ba", 0.7235, 0.0965, 0.8316], ["Ba", 0.9112, 0.8506, 0.5622], ["Ba", 0.2139, 0.9669, 0.736], ["O", 0.6286, 0.1243, 0.395], ["O", 0.891, 0.8676, 0.9941], ["Ba", 0.7338, 0.2353, 0.9469], ["O", 0.7766, 0.7865, 0.6212], ["Ba", 0.638, 0.7512, 0.8939], ["O", 0.7378, 0.935, 0.5202], ["Ba", 0.2501, 0.0068, 0.4419], ["O", 0.4951, 0.7375, 0.6202], ["Ba", 0.6632, 0.4565, 0.7361], ["O", 0.8134, 0.3769, 0.509], ["O", 0.1103, 0.6223, 0.9987], ["Ba", 0.3993, 0.374, 0.471], ["O", 0.0247, 0.4575, 0.6758], ["O", 0.0696, 0.6603, 0.6344], ["O", 0.8181, 0.5616, 0.8566], ["Ba", 0.2516, 0.808, 0.637], ["Ba", 0.2679, 0.7657, 0.9314], ["Ba", 0.8337, 0.345, 0.6378], ["O", 0.5673, 0.2505, 0.5141], ["O", 0.3648, 0.3741, 0.9953], ["Ba", 0.481, 0.7333, 0.4537], ["O", 0.8839, 0.3814, 0.9908], ["O", 0.7483, 0.0098, 0.9564], ["O", 0.7353, 0.5187, 0.9572], ["Ba", 0.9593, 0.5911, 0.7919], ["O", 0.5237, 0.7322, 0.9598], ["O", 0.0175, 0.7484, 0.9493], ["Ba", 0.7545, 0.4982, 0.445], ["O", 0.7139, 0.7367, 0.4257], ["O", 0.3109, 0.5711, 0.4891], ["O", 0.6284, 0.848, 0.6902], ["Nb", 0.8837, 0.1803, 0.738], ["O", 0.5088, 0.2348, 0.9589], ["Ba", 0.0344, 0.2602, 0.8385], ["O", 0.7083, 0.5022, 0.6686], ["O", 0.8744, 0.8755, 0.3946], ["O", 0.1141, 0.9571, 0.5857], ["Nb", 0.7173, 0.4228, 0.8553], ["Ba", 0.9981, 0.5178, 0.9297], ["Nb", 0.6245, 0.8369, 0.6379], ["O", 0.69, 0.3647, 0.8079], ["O", 0.0534, 0.3915, 0.5995], ["Ba", 0.4962, 0.505, 0.9476], ["O", 0.28, 0.5732, 0.6056], ["Ba", 0.8791, 0.6605, 0.6782], ["O", 0.0211, 0.2271, 0.9586], ["Nb", 0.2103, 0.9696, 0.539], ["O", 0.5288, 0.5214, 0.4226], ["O", 0.2182, 0.0244, 0.9597], ["Nb", 0.3311, 0.6183, 0.7447], ["Ba", 0.1978, 0.1603, 0.621], ["O", 0.414, 0.7018, 0.8787], ["O", 0.2421, 0.5134, 0.9522], ["O", 0.7952, 0.6407, 0.75], ["Ba", 0.9936, 0.9834, 0.9352], ["O", 0.425, 0.5076, 0.7174], ["O", 0.7605, 0.2399, 0.7069], ["Ba", 0.1622, 0.3431, 0.7178], ["O", 0.2095, 0.5272, 0.7698], ["O", 0.0153, 0.8178, 0.8005], ["Ba", 0.0037, 0.2518, 0.4609], ["O", 0.7937, 0.2684, 0.4232], ["O", 0.5809, 0.5159, 0.5127], ["Ba", 0.3946, 0.6544, 0.5488], ["O", 0.2723, 0.7779, 0.4224], ["O", 0.1254, 0.6265, 0.3925], ["O", 0.1661, 0.3882, 0.8754], ["O", 0.4428, 0.9791, 0.7578], ["O", 0.947, 0.3075, 0.7682], ["O", 0.1585, 0.088, 0.5046], ["Ba", 0.3938, 0.8874, 0.8254], ["O", 0.565, 0.4481, 0.8781], ["O", 0.4904, 0.962, 0.4257], ["O", 0.9875, 0.4757, 0.4274]]}, "definitions": "The barrier for holes is the channel's valence edge less the insulator's, and that for electrons is the insulator's conduction edge less the channel's. By our own rule, the glass's valence edge passes over one filled level for every 20 anions, which in oxides usually puts it 0.2 to 0.7 eV under the highest, and with nitrogen can put it further. Its conduction edge passes over up to as many empty levels that are spread over fewer than ten atoms.", "run_times": ["r²SCAN and HSE06 on the channel's crystal in our DFT code (8 atoms): 26 s on 16 vCPUs (Intel Xeon).", "melt, quench and vibrations of the glass with PET-MAD, 6 runs (92 atoms): 1,132 to 1,307 s each on 4 vCPUs (Intel Xeon).", "r²SCAN relaxation of the glass in our DFT code, 6 runs (92 atoms): 484 to 1,802 s each on 16 vCPUs (Intel Xeon).", "levels of the glass in our DFT code, once with HSE06 and twice with dielectric-dependent PBE0, 6 runs (92 atoms): 371 to 509 s each on 16 vCPUs (Intel Xeon).", "melt and quench of the insulator on the channel with PET-MAD, 10 runs (196 atoms): 357 to 986 s each on 16 vCPUs (AMD EPYC, Intel Xeon).", "r²SCAN relaxation of the stack in our DFT code, 10 runs (196 atoms): 131 to 305 s each on 16 vCPUs (Intel Xeon)."]}